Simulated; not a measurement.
{"property": "core-level binding energies and their shifts (XPS)", "surface": "bare β-Si₃N₄(0001)", "species": "Hhfac (hexafluoroacetylacetone (enol)), after a reaction on the surface. It is split into C5HF6O2 (bonded to the surface's N and Si) and H (bonded to the surface's N). Within the adsorbate 1 O–H bond opened.", "structure_from": "r²SCAN+rVV10 in our DFT code relaxed it, after a search with a learned potential. That search was for the whole adsorbate and met this product on the way, so other products may lie lower, and the barrier to it wasn't calculated. In that functional it lies at -8.07 eV from the clean slab and the free adsorbate.", "series": ["Core levels of the products of the adsorption of Hhfac on β-Si₃N₄(0001), changing how the surface is ended"], "slab": "The slab was cut from the bulk crystal, with five atomic planes. Its lowest layers are held at the bulk's places, and their cut bonds are capped with H. Its top was annealed with the learned potential PET-MAD-S 1.6, and r²SCAN+rVV10 then chose among several forms. Here its cell has 45 Si, 60 N, 20 H, 2 O, 5 C and 6 F in all, on 1.50 nm², which makes 0.67 of the added species per nm². This is the cleaved face, whose threefold Si and twofold N atoms have states in the gap. The crystal's own narrow channels run straight through the slab, to its held back. The clean face is metastable, as a rearranged form of a slab of 123 atoms lies about 1.5 eV lower in r²SCAN+rVV10.", "definition": "A binding energy is the energy that takes one electron out of that atom's core shell, with the other electrons relaxed and the nuclei held, as in the main line of an X-ray photoelectron spectrum (XPS). It counts from the clean face's vacuum level, with the substrate's own lines held where they are on the clean face, as spectra are aligned in practice. A measured spectrum counts from the sample's Fermi level, and so lies several eV lower, so it's the distances between the lines here, the substrate's included, that compare with one. A shift is this line less the other, so that a positive one is a higher binding energy. Its initial-state part is the change in the depth of the shell's Kohn–Sham level without a hole, and its final-state part is the rest, which is negative where the hole is better screened. Satellites, multiplets and vibrations are left out.", "method": "Plane-wave PAW DFT in VASP 6.6.1, in r²SCAN, HSE06 and PBEsol, all on that one structure, with a cutoff of 450 eV, real-space projectors, Gaussian smearing of 0.05 eV, the Γ point, and the Coulomb kernel cut off across the vacuum. The PAW files are Si_GW, N_GW, H, O, C and F. Each energy is the difference of two self-consistent total energies, with and without the hole (ΔSCF). The hole is spherical and has no spin, and the rest of the core is frozen. The runs have no spin. The electron leaves the slab. Our own classical correction turns the thin slab, with a hole in every cell, into a thick solid with one hole. It treats the hole as a charge in a layered dielectric (after Komsa and Pasquarello, Phys. Rev. Lett. 110, 095505, 2013), whose permittivity is the slab's own answer to a field in r²SCAN. With a hole the bands' fillings are held, with few or no empty bands, so VASP's warnings of too few bands and of their order are expected. The energy is minimised until a step gains under 3 meV, or for at most 16 steps (twice, if those still gain over 30), in PBEsol from the ground state's orbitals, and then in each other functional from the last one's. That aims at the state which grows out of the ground state, though where the hole pulls an empty level down, electrons can drift into it. Charges are Bader's, from critic2, and count the hole's own. They're only a rough guide to a shift, since a hole makes its atom's basin swell, and the border between two atoms of one element moves easily. So a species' gain of Bader electrons overstates what the hole draws from the slab, most of all where its atom is bonded to the surface. A bond here is a distance within about 0.4 Å of the sum of two covalent radii.", "scale": "The calculation gives only differences, so each functional is made to match one measured line of each element, which no shift depends on: O 1s at 539.9 eV in H2O gas (as given by Ozaki et al., 2016); C 1s at 290.84 eV in CH4 gas (as given by Wang and Chong, 2025); F 1s at 694.31 eV in HF gas (as given by Beach, 1985); Si 2p3/2 at 107.1 eV in SiH4 gas (our estimate from the 107.3 eV that Ozaki et al., 2016 give for Si 2p, which we take for the doublet's centre); N 1s at 405.52 eV in NH3 gas (as given by Jana and Herbert, 2023).", "known_errors": "Our lab check was on OH, water and small molecules on oxides, half of them on TiO₂. r²SCAN missed 14 measured shifts between two lines of one element in one sample by 0.30 eV on average, or 11% of their mean size (HSE06 by 0.31 eV and PBEsol by 0.29 eV), and by 1.1 at most, and had the right sign in 14 of the 14 of 0.2 eV or more. It missed 4 distances between lines of unlike elements by 0.34 eV on average, or 0.16% (HSE06 by 0.26 eV and PBEsol by 0.53 eV), and by 0.5 at most. That met our own marks. It had no case like this one, with such a species on this sort of substrate, so these values' errors may be larger. On the molecules by which we chose the PAW files, r²SCAN's shifts differed on average from those of all-electron PySCF, whose whole core relaxes, by 0.03 eV for O (2%; 8 molecules; 0.05 eV in the final-state part alone), 0.05 eV for C (1%; 10 molecules; 0.03 eV in the final-state part alone), 0.03 eV for F (3%; 8 molecules; 0.01 eV in the final-state part alone), 0.18 eV for Si (7%; 6 molecules; 0.11 eV in the final-state part alone) and 0.04 eV for N (1%; 8 molecules; 0.02 eV in the final-state part alone). In tests on a few insulators and semiconductors, a line moved by 0.03 eV on average and 0.16 at most with the holes twice as far apart, at the same coverage (21 holes, in PBEsol); by 0.03 eV on average and 0.10 at most with a thicker slab (9 holes, in PBEsol); by 0.01 eV on average and 0.08 at most with a finer k-mesh (15 holes, in PBEsol); by 0.03 eV on average and 0.13 at most with a cutoff of 600 eV and exact projectors (9 holes, in r²SCAN). Between our thin slabs of one compound, the distance of the substrate's own lines from each other varies by up to about 0.4 eV (0.7 in SrTiO₃). No shift of a surface species from a free molecule was checked against measurements, and such a one also has the error of the face's vacuum level. The lines are for this coverage, and include the field of the species in the other cells. In three PBEsol tests outside metals, a quarter of the coverage moved a line by 0.14 to 0.37 eV, or 14 to 27% of the species' change to the vacuum level. A line also depends on its structure: bonds 0.02 Å shorter moved one molecule's Hf 4f by 0.22 eV.", "substrate": {"about": "Its own lines are of a hole on one atom near the clean slab's middle, which is only 3 Å under its outermost atoms, moved by their initial-state shifts to the mean of that element's atoms there.", "binding_energy_eV": {"Si 2p3/2": {"r²SCAN": 106.81, "HSE06": 106.81, "PBEsol": 106.73}, "N 1s": {"r²SCAN": 402.64, "HSE06": 402.66, "PBEsol": 402.81}}, "standard_deviation_of_those_atoms'_levels_in_r²SCAN_eV": {"Si": 0.15, "N": 0.25}, "electronic_permittivity_in_the_slab's_middle_in_r²SCAN": 4.2, "change_of_the_vacuum_level_from_the_clean_face's_in_r²SCAN_eV": 0.25}, "lines": [{"line": "O 1s", "atom": "O1", "which_is": "O in C5HF6O2, bonded to C, and to Si of the surface", "atoms_like_it_with_itself": 2, "bond_lengths_ang": {"C": [1.46], "surface Si": [1.68]}, "height_over_the_clean_face's_outermost_heavy_atom_ang": 1.1, "binding_energy_eV": {"r²SCAN": 537.64, "HSE06": 537.66, "PBEsol": 537.73}, "shifts": [{"from": "free Hhfac's O bonded to C", "eV": {"HSE06": -1.26, "PBEsol": -1.22}, "initial-state_part_in_r²SCAN_eV": -0.21, "final-state_part_in_r²SCAN_eV": -1.06}], "in_r²SCAN": {"bader_charge_without_and_with_the_hole_e": [-1.29, -0.75], "species'_gain_of_bader_electrons_with_the_hole": 0.36, "range_of_the_like_atoms'_initial-state_shifts_from_this_one_eV": [0.0, 0.16], "correction_for_the_hole's_images_already_included_eV": 2.02}}, {"line": "C 1s", "atom": "C2", "which_is": "C in C5HF6O2, bonded to O and 2 C, and to N of the surface", "atoms_like_it_with_itself": 2, "bond_lengths_ang": {"O": [1.46], "C": [1.56, 1.56], "surface N": [1.47]}, "height_over_the_clean_face's_outermost_heavy_atom_ang": 1.0, "binding_energy_eV": {"r²SCAN": 293.69, "HSE06": 293.85, "PBEsol": 293.7}, "shifts": [{"from": "free Hhfac's C bonded to O and 2 C (the mean of 2 such atoms, at 294.40 eV in r²SCAN, which lie from 294.33 to 294.47)", "eV": {"r²SCAN": -0.71, "HSE06": -0.76, "PBEsol": -0.62}, "initial-state_part_in_r²SCAN_eV": 0.71, "final-state_part_in_r²SCAN_eV": -1.42}], "in_r²SCAN": {"bader_charge_without_and_with_the_hole_e": [0.88, -0.15], "species'_gain_of_bader_electrons_with_the_hole": 0.73, "range_of_the_like_atoms'_initial-state_shifts_from_this_one_eV": [0.0, 0.07], "correction_for_the_hole's_images_already_included_eV": 2.05}}, {"line": "F 1s", "atom": "F3", "which_is": "F in C5HF6O2, bonded to C", "atoms_like_it_with_itself": 6, "bond_lengths_ang": {"C": [1.34]}, "height_over_the_clean_face's_outermost_heavy_atom_ang": 2.0, "binding_energy_eV": {"r²SCAN": 693.08, "HSE06": 693.07, "PBEsol": 693.07}, "shifts": [{"from": "free Hhfac's F bonded to C (the mean of 6 such atoms, at 694.49 eV in r²SCAN, which lie from 694.41 to 694.63)", "eV": {"r²SCAN": -1.41, "HSE06": -1.46, "PBEsol": -1.38}, "initial-state_part_in_r²SCAN_eV": -0.33, "final-state_part_in_r²SCAN_eV": -1.08}], "in_r²SCAN": {"bader_charge_without_and_with_the_hole_e": [-0.66, 0.07], "species'_gain_of_bader_electrons_with_the_hole": 0.2, "range_of_the_like_atoms'_initial-state_shifts_from_this_one_eV": [-0.13, 0.14], "correction_for_the_hole's_images_already_included_eV": 2.21}}, {"line": "C 1s", "atom": "C4", "which_is": "C in C5HF6O2, bonded to H and 2 C, and to Si of the surface", "atoms_like_it_with_itself": 1, "bond_lengths_ang": {"H": [1.09], "C": [1.56, 1.62], "surface Si": [1.9]}, "height_over_the_clean_face's_outermost_heavy_atom_ang": 1.1, "binding_energy_eV": {"r²SCAN": 290.18, "HSE06": 290.3, "PBEsol": 290.31}, "shifts": [{"from": "free Hhfac's C bonded to H and 2 C", "eV": {"r²SCAN": -1.61, "HSE06": -1.53, "PBEsol": -1.49}, "initial-state_part_in_r²SCAN_eV": 0.05, "final-state_part_in_r²SCAN_eV": -1.66}], "in_r²SCAN": {"bader_charge_without_and_with_the_hole_e": [-0.68, -1.24], "species'_gain_of_bader_electrons_with_the_hole": 0.46, "correction_for_the_hole's_images_already_included_eV": 2.03}}, {"line": "C 1s", "atom": "C5", "which_is": "C in C5HF6O2, bonded to 3 F and C", "atoms_like_it_with_itself": 2, "bond_lengths_ang": {"F": [1.33, 1.34, 1.36], "C": [1.56]}, "height_over_the_clean_face's_outermost_heavy_atom_ang": 2.1, "binding_energy_eV": {"r²SCAN": 297.15, "HSE06": 297.36, "PBEsol": 297.01}, "shifts": [{"from": "free Hhfac's C bonded to 3 F and C (the mean of 2 such atoms, at 298.93 eV in r²SCAN, which lie from 298.76 to 299.11)", "eV": {"r²SCAN": -1.78, "HSE06": -1.84, "PBEsol": -1.71}, "initial-state_part_in_r²SCAN_eV": -0.56, "final-state_part_in_r²SCAN_eV": -1.22}], "in_r²SCAN": {"bader_charge_without_and_with_the_hole_e": [1.86, 0.92], "species'_gain_of_bader_electrons_with_the_hole": 0.29, "range_of_the_like_atoms'_initial-state_shifts_from_this_one_eV": [0.0, 0.11], "correction_for_the_hole's_images_already_included_eV": 2.19}}, {"line": "Si 2p3/2", "atom": "Si6", "which_is": "surface Si bonded to 3 N, and to O of the species", "atoms_like_it_with_itself": 2, "bond_lengths_ang": {"N": [1.69, 1.72, 1.79], "species O": [1.63]}, "height_over_the_clean_face's_outermost_heavy_atom_ang": -0.2, "binding_energy_eV": {"r²SCAN": 107.64, "HSE06": 107.66, "PBEsol": 107.51}, "shifts": [{"from": "the substrate's own line", "eV": {"r²SCAN": 0.83, "HSE06": 0.85, "PBEsol": 0.79}, "initial-state_part_in_r²SCAN_eV": 0.58, "final-state_part_in_r²SCAN_eV": 0.25}], "in_r²SCAN": {"bader_charge_without_and_with_the_hole_e": [3.12, 3.15], "range_of_the_like_atoms'_initial-state_shifts_from_this_one_eV": [0.0, 0.16], "correction_for_the_hole's_images_already_included_eV": 1.88}}, {"line": "N 1s", "atom": "N7", "which_is": "surface N bonded to 2 Si, and to C of the species", "atoms_like_it_with_itself": 2, "bond_lengths_ang": {"Si": [1.71, 1.72], "species C": [1.46]}, "height_over_the_clean_face's_outermost_heavy_atom_ang": -0.3, "binding_energy_eV": {"r²SCAN": 403.26, "HSE06": 403.31, "PBEsol": 403.42}, "shifts": [{"from": "the substrate's own line", "eV": {"r²SCAN": 0.62, "HSE06": 0.65, "PBEsol": 0.61}, "initial-state_part_in_r²SCAN_eV": 0.33, "final-state_part_in_r²SCAN_eV": 0.29}], "in_r²SCAN": {"bader_charge_without_and_with_the_hole_e": [-1.88, -1.51], "correction_for_the_hole's_images_already_included_eV": 1.92}}, {"line": "N 1s", "atom": "N8", "which_is": "surface N bonded to H and 2 Si", "atoms_like_it_with_itself": 1, "bond_lengths_ang": {"H": [1.01], "Si": [1.69, 1.7]}, "height_over_the_clean_face's_outermost_heavy_atom_ang": -0.3, "binding_energy_eV": {"r²SCAN": 403.21, "HSE06": 403.21, "PBEsol": 403.33}, "shifts": [{"from": "the substrate's own line", "eV": {"r²SCAN": 0.57, "HSE06": 0.56, "PBEsol": 0.52}, "initial-state_part_in_r²SCAN_eV": -0.05, "final-state_part_in_r²SCAN_eV": 0.62}], "in_r²SCAN": {"bader_charge_without_and_with_the_hole_e": [-2.0, -1.57], "correction_for_the_hole's_images_already_included_eV": 1.88}}, {"line": "Si 2p3/2", "atom": "Si9", "which_is": "surface Si bonded to 3 N, and to C of the species", "atoms_like_it_with_itself": 1, "bond_lengths_ang": {"N": [1.72, 1.72, 1.78], "species C": [1.9]}, "height_over_the_clean_face's_outermost_heavy_atom_ang": -0.3, "binding_energy_eV": {"r²SCAN": 107.15, "HSE06": 107.19, "PBEsol": 107.06}, "shifts": [{"from": "the substrate's own line", "eV": {"r²SCAN": 0.34, "HSE06": 0.38, "PBEsol": 0.34}, "initial-state_part_in_r²SCAN_eV": 0.37, "final-state_part_in_r²SCAN_eV": -0.03}], "in_r²SCAN": {"bader_charge_without_and_with_the_hole_e": [2.96, 2.62], "correction_for_the_hole's_images_already_included_eV": 1.91}}], "agreement_of_the_functionals": {"shifts_whose_sign_they_agree_on": 9, "shifts_whose_sign_they_disagree_on": 0, "their_mean_span": "0.08 eV, or 8% of the shifts' mean size"}, "clean_face's_top_atoms'_binding_energies_in_r²SCAN_eV": ["N bonded to 3 Si, 0.0 Å deep: 404.16", "Si bonded to 3 N, 0.5 Å deep: 107.24", "N bonded to 2 Si, 0.2 Å deep: 401.74", "Si bonded to 4 N, 1.6 Å deep: 106.64", "N bonded to 3 Si, 1.7 Å deep: 402.12", "N bonded to 3 Si, 1.7 Å deep: 402.98"], "structure": {"about": "In Å, with z along the outward normal. The atoms with lines are numbered, and the rest of the species and the slab's nearest atoms follow.", "cell_ang": [[13.158, 0.0, 0.0], [-6.579, 11.395, 0.0], [0.0, 0.0, 21.0]], "atoms": ["O1 0.00 0.00 0.00", "C2 -1.42 0.30 -0.14", "F3 -3.03 1.72 0.89", "C4 -2.46 -0.86 0.04", "C5 -2.98 -3.18 0.99", "Si6 0.01 -3.53 -1.34", "N7 -3.02 -2.63 -1.41", "N8 1.17 -2.31 -1.44", "Si9 -3.72 -1.06 -1.36", "O -0.99 -3.06 -0.14", "C -2.25 -2.45 -0.18", "C -1.76 1.32 0.99", "F -0.98 2.41 0.91", "F -1.58 0.78 2.20", "F -3.02 -4.49 0.77", "F -2.39 -2.95 2.16", "F -4.27 -2.75 1.09", "H -2.88 -0.74 1.04", "H 1.38 -1.85 -0.55", "N -1.37 1.04 -1.40", "Si 0.33 0.91 -1.37", "Si 1.63 -1.44 -2.82", "Si -2.61 -3.53 -2.80", "N -0.87 -3.66 -2.81", "N -3.36 -0.22 -2.82", "N -5.47 -1.24 -1.12", "N 1.01 -5.00 -1.08", "N 3.32 -1.25 -2.79", "N 1.07 -2.25 -4.26", "N 0.90 0.14 -2.80", "N -3.31 -5.09 -2.79", "N -3.06 -2.64 -4.25", "Si -6.30 0.21 -1.56", "Si -3.78 -1.07 -4.27", "N 1.08 2.50 -1.14", "Si 0.06 -3.66 -4.26", "Si 0.20 -6.46 -1.55", "Si -2.35 1.17 -2.80", "N 3.20 -4.01 -2.82", "Si -6.32 -2.66 -1.58", "Si 2.67 -5.05 -1.58", "N -5.63 -3.61 -2.81"]}, "run_times": ["the ground state of a slab in VASP, in PBEsol and then r²SCAN and then HSE06, with its answer to a field (138 atoms): 1,496 s on 16 vCPUs (AMD EPYC).", "a core hole of a slab in VASP, in PBEsol and then r²SCAN and then HSE06, 9 runs (138 atoms): 770 to 1,327 s each on 16 vCPUs (AMD EPYC, Intel Xeon)."]}